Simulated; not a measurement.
{"formula": "CoP2", "space_group": "Pnnm", "property": "optical response and colour of a metal", "method": {"name": "r²SCAN", "program": "dft", "known_error": "In our tests on 21 metals, its reflectance near 633 nm missed the measured one by 4 percentage points in the median, but by 19 to 28 in copper, TiN and AuAl₂, and in an earlier test by 38 in VN."}, "notes": ["The spectrum is that of independent particles, without local fields or spin–orbit coupling. The free electrons' damping isn't calculated, but taken as 0.1 eV. The transitions between bands are smeared by 0.1 eV, and their lifetimes, which would smooth peaks and dips, are left out.", "A reflectance is a flat surface's at normal incidence, and the colour is that of its mirror reflection in daylight. They and ε are means over polarisations. The film is free-standing and has that mean ε, and the sunlight is AM1.5G. The sphere is far smaller than the wavelength, and a value for a range is a mean over photon energy.", "The lowest plasmon is taken as the first energy at which ε₁ rises through zero with an ε₂ under 2, or under 5 if that zero is sharp. The strongest peak of energy loss can lie far higher.", "The remaining notes are on the crystal's structure and ground state.", "A measured crystal that otherwise matches it is reported with a distortion to a lower symmetry, which the calculated one lacks.", "r²SCAN puts the magnetic metals Cr, Fe and Co too low in energy beside many of their compounds, so one that has been made can seem unstable, most of all where that element is among its competing phases."], "values": {"unscreened_plasma_energy_of_free_electrons_eV": 3.34, "least_unscreened_plasma_energy_over_polarisations_eV": 2.36, "polarisation_of_plasmon_and_onset": "along c", "lowest_plasmon_eV": 1.02, "interband_onset_eV": 1.3, "width_of_clear_window_above_plasmon_eV": 0.28, "reflectance_percent": {"450 nm": 46, "550 nm": 42, "633 nm": 43, "650 nm": 42}, "permittivity_at_633_nm": {"ε1": 19, "ε2": 9.8}, "interband_ε2": {"0.5 eV": 0.86, "0.75 eV": 0.27, "1 eV": 0.1, "1.25 eV": 0.84, "1.5 eV": 6.6, "2 eV": 9.9, "3 eV": 16, "5 eV": 14}, "colour_CIELAB": {"L*": 71, "a*": 1, "b*": -3, "C*": 3}, "sunlight_absorbed_by_an_opaque_piece_percent": 57, "daylight_through_a_10_nm_film_percent": 30, "width_of_hyperbolic_range_eV": 0.38, "absorption_of_a_small_sphere_in_water_um2_per_um3": {"400 to 700 nm": 4.5, "700 to 1350 nm": 2.8}, "mean_interband_ε2_from_800_to_2500_nm": 1.4}, "structure": {"cell": {"a": 4.755, "b": 5.536, "c": 2.955}, "sites": [["Co", "2a", 0, 0, 0], ["P", "4g", 0.1791, 0.3715, 0]], "relaxed_in": "r²SCAN", "starting_structure": "a calculated one from the Alexandria database"}, "ground_state": {"method": "r²SCAN", "program": "dft", "energy_above_hull_meV_per_atom": 36, "magnetic_order": "none"}, "notes_on_the_results": {"notes": ["The free electrons' plasma energy is 3.34 eV (2.7 along a, 2.4 along b and 4.6 along c). The plasmon is given for light polarised along c, where the crystal conducts best. With the transitions between bands, the lowest plasmon lies at 1.02 eV, where that polarisation's ε₁ rises through zero and ε₂, with the free electrons' part, is 2.0. By axis, the lowest plasmons are: 0.63 eV along a, none under 8 eV (a zero at 0.54 eV is too damped) along b and 1.02 eV along c.", "Up to 8 eV, the mean ε₂ of the transitions between bands has a local peak of 32 at 3.4 eV. For light polarised along c, the ε₂ of the transitions between bands first reaches 1 at 1.30 eV. It stays under 1 from the plasmon up to 1.30 eV, which is a clear window of 0.28 eV.", "At 633 nm, depending on the polarisation, it reflects 44% along a, 43% along b and 42% along c, a contrast of 2 points.", "Between 0.5 and 5 eV, a small sphere of it in water absorbs with its most prominent peak at 0.95 eV, where its cross-section for each volume is 14 μm² per μm³ and ε is −3.4 + 2.4i for the polarisation that absorbs most. By 5 eV that cross-section has risen further, to 38. The sphere's plasmon needs ε₁ near −3.5 and a small ε₂.", "From 0.59 eV to 0.97 eV the crystal is hyperbolic: ε₁ is negative for one polarisation and positive for another, and in both larger in size than ε₂. The loss matters least at 0.69 eV, where ε is 3.5 + 2.8i along a, 7.6 + 1.9i along b and −24 + 6.4i along c. Its lower end is set by the positive ε₁, and just beyond it ε is 2.7 + 3.1i along b. Its upper end is set by the negative ε₁, and just beyond it ε is −1.9 + 2.2i along c.", "The remaining notes are on the crystal's structure and ground state.", "The crystal lies 36 meV per atom above another structure of this formula, a measured one (COD 1536136) in space group P2_1/c."]}, "run_times": {"this_property": ["r²SCAN single point with independent-particle optics (6 atoms, 756 k-points, 378-point k-mesh for the optics, 64 bands, k·p interpolation between the k-points): 31 s on 4 vCPUs (AMD EPYC)."]}}